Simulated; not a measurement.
{"formula": "Ca2Al(OH)6I·2H2O", "space_group": "P1", "property": "spin–orbit splittings at the band edges", "method": {"name": "r²SCAN with spin–orbit coupling", "program": "dft", "known_error": "In our tests on 11 semiconductors with no atom heavier than tellurium, r²SCAN's split-off energies were typically 5% under the measured ones (in Carrier and Wei, arXiv:cond-mat/0403409), while its gaps are usually too narrow, and its spin splittings have had only one test against measurement (Sakano et al., arXiv:1205.3005)."}, "notes": ["The bands, and so the gap, were made self-consistent with spin–orbit coupling, with no atom moved.", "Coordinates of k are in the reciprocal axes of the conventional cell.", "The remaining notes are on the crystal's structure and ground state.", "The gap in r²SCAN+rVV10 is typically 20 to 30% too narrow, by our tests.", "With spin–orbit coupling a gap in r²SCAN+rVV10 is usually too narrow, so it needn't be nearer the real one than the gap without."], "structure": {"cell": {"a": 5.706, "b": 5.743, "c": 9.206, "alpha": 106.55, "beta": 89.55, "gamma": 119.63}, "sites": [["Ca", "1a", 0, 0, 0], ["Ca", "1a", 0.3728, 0.745, 0.1287], ["Al", "1a", 0.687, 0.3732, 0.0645], ["O", "1a", 0.4049, -0.0017, 0.9493], ["O", "1a", 0.4101, 0.3839, 0.1785], ["O", "1a", 0.4767, 0.9119, 0.4055], ["O", "1a", 0.5976, 0.5547, 0.9494], ["O", "1a", 0.7752, 0.1911, 0.1794], ["O", "1a", 0.9193, 0.8167, 0.7231], ["O", "1a", 0.9639, 0.3632, 0.9501], ["O", "1a", 0.9684, 0.749, 0.1799], ["H", "1a", -0.0042, 0.9468, 0.6644], ["H", "1a", 0.4105, 0.9093, 0.8447], ["H", "1a", 0.4104, 0.7744, 0.46], ["H", "1a", 0.4113, 0.3697, 0.2802], ["H", "1a", 0.4389, 0.0573, 0.4627], ["H", "1a", 0.4905, 0.4473, 0.8485], ["H", "1a", 0.7344, 0.677, 0.6695], ["H", "1a", 0.8698, 0.29, 0.2834], ["H", "1a", 0.9495, 0.8362, 0.2818], ["H", "1a", 0.9585, 0.3746, 0.848], ["I", "1a", 0.2256, 0.3639, 0.5642]], "relaxed_in": "r²SCAN+rVV10", "starting_structure": "a calculated one from the Alexandria database"}, "values": {"r²SCAN_gap_without_the_coupling_eV": 4.84, "r²SCAN_gap_with_the_coupling_eV": 4.63, "valence_top_at": "near k = (0.03, −0.48, 0.33)", "conduction_bottom_at": "Γ", "valence_spin_splitting_meV": 21, "valence_spin_splitting_coefficient_α_eV_Å": 0.11, "conduction_spin_splitting_meV": 0, "conduction_spin_splitting_coefficient_α_eV_Å": "under 0.05"}, "ground_state": {"method": "r²SCAN+rVV10", "program": "dft", "energy_above_hull_meV_per_atom": 0, "magnetic_order": "none"}, "notes_on_the_results": {"notes": ["Without the coupling, neither edge is a threefold level that lies clear of the other bands, so no split-off energy is given.", "Spins at the valence edge: the band's two branches lie 21 meV apart. The edge lies 0.122 Å⁻¹ from the zone-boundary point k = (0, 0.5, −0.5), where time reversal makes them meet, and 6.4 meV higher than the band there. Near that point they part by 2αk, with a linear coefficient α of 0.11 eV Å along [3 2 −3] and next to nothing across it. The spins keep mostly to one axis, roughly along [1 2 0]. Their component along it makes up 100% of their squared length, with each direction of k weighted by its splitting squared. Rashba's pattern makes up 40% of the spins' squared length, with the same weights.", "Spins at the conduction edge: the band's two branches lie within 1 meV of each other. Near Γ they have no splitting that is linear in k, or one with a coefficient under 0.05 eV Å. The fit gives about 0.044, which is too small to be resolved here."]}, "run_times": {"this_property": ["r²SCAN single point (22 atoms, 48 k-points): 15 s on 4 vCPUs (Intel Xeon).", "r²SCAN single point (22 atoms, 168 k-points): 12 s on 16 vCPUs (Intel Xeon).", "r²SCAN single point with band energies, 2 runs (22 atoms, 48 k-points): 9 s (bands at 29 k-points) and 17 s (bands at 145 k-points) on 16 vCPUs (Intel Xeon).", "r²SCAN+SOC single point with band energies (22 atoms, 48 k-points, with a search for the band edges over many further k-points): 27 s on 16 vCPUs (AMD EPYC).", "Together these used 18 vCPU-minutes."]}}